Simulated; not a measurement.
{"material": "amorphous Ge₂₃Se₅₈Te₁₉", "family": "infrared chalcogenide glasses", "design": {"base": "Se", "second": "Ge", "second_percent": 23, "third": "Te", "third_percent": 19, "fourth": null, "fourth_percent": 0}, "nominal_atomic_percent": {"Ge": 23.0, "Se": 58.0, "Te": 19.0}, "method": "One cell of this glass, which learned potentials quenched from the melt and DFT then relaxed. One cell's values scatter about the glass's. The melts were cooled under a load, which was chosen to bring six trial glasses near their measured densities. So fast a quench leaves more disorder than a real glass has, and the composition may really crystallise or unmix. VASP then calculated the cells in r²SCAN+rVV10 at one k-point, without spin. A cell counts as relaxed if no force is over 0.15 eV/Å. A learned potential proposes how the ions follow a strain or a field, and directions in which it slides are pinned. That can leave one cell's modulus a fifth too high. The moduli are Voigt's averages, an upper bound. Neighbours are counted within 0.4 Å of the sum of their covalent radii but not across four-membered rings, and their means are over the atoms. The mean bond length averages each kind of bond's median. The formation energy is from the elements' crystals and molecules, whose runs had their own cutoff and k-meshes, with no correction. The electrons' responses are plain r²SCAN's. The spectrum is of independent electrons on a finer mesh, with the empty bands raised by HSE06's shift. Tauc's line is fitted where α is 100,000 to 400,000 per cm. The index is at 1550 nm, from that spectrum alone. The index leaves out the defects' absorption, below the Tauc gap or under 0.25 eV in r²SCAN. A nearly gapless cell's index can be a fifth from the others'.", "check_against_measurements": {"summary": "Against measurements on chalcogenide films and glasses, this method's mean error, and its root-mean-square error in a change, were: density 3% low and 4% (32 cases, and 1 with no value); Young's modulus 14% low and 20% (32 cases); index 7% high and 11% (18 cases); dielectric constant κ 4% high and 24% (8 cases, and 2 with no value); Tauc gap 22% low and 29% (27 cases). Over amorphous materials of all sorts, they were 1% high and 2% for 50 bond lengths, and 1% high and 13% for 53 coordination numbers. Between like materials the Tauc gap did no better than predicting no change. There were too few cases to judge dielectric constant κ. No formation energy or thermal conductivity was compared.", "properties": {"density": {"bar": "met", "least_change_taken_as_resolved": "10%"}, "Young's modulus": {"bar": "missed, with an error in a change of 20%, against a bar of 13% and 44% for predicting no change", "least_change_taken_as_resolved": "22%"}, "refractive index": {"bar": "missed, with an error in a change of 11%, against a bar of 3.5% and 22% for predicting no change", "least_change_taken_as_resolved": "13%"}, "mean bond length": {"bar": "missed, with an error in a change of 2.7% among films, against a bar of 2% and 22% for predicting no change", "least_change_taken_as_resolved": "4%"}, "mean coordination number": {"bar": "missed, with an error in a change of 13% (15% among films), against a bar of 10% and 69% for predicting no change", "least_change_taken_as_resolved": "17%"}}, "failed": {"Tauc gap, between like materials": "an error in a change of 29%, against a bar of 9% and 24% for predicting no change"}}, "atoms_in_the_cell": {"Ge": 23, "Se": 58, "Te": 19}, "density_g_per_cm3": 4.483, "youngs_modulus_gpa": 16.149, "mean_coordination": 2.48, "mean_bond_length_angstrom": 2.45, "formation_energy_ev_per_atom": -0.12, "bulk_modulus_gpa": 13.006, "shear_modulus_gpa": 6.244, "failures": [], "structure_from_the_learned_potential": {"cubic_cell_side_angstrom": 14.788, "positions_angstrom": {"Ge": [[12.909, 5.33, 3.051], [13.624, 12.289, 9.031], [8.974, 5.008, 8.34], [5.5, 7.92, 0.628], [1.093, 5.353, 9.188], [0.645, 12.152, 1.82], [4.371, 1.314, 9.286], [13.433, 6.007, 0.084], [11.608, 4.045, 6.216], [1.279, 5.345, 12.787], [7.481, 9.085, 3.326], [8.847, 12.44, 3.493], [4.968, 9.991, 12.676], [10.495, 14.175, 10.431], [13.966, 4.271, 12.052], [2.962, 2.104, 12.512], [7.607, 5.499, 1.741], [7.016, 13.478, 9.424], [12.25, 12.951, 3.322], [9.747, 0.937, 13.015], [4.493, 13.726, 12.085], [8.843, 3.041, 0.345], [1.686, 11.421, 7.106]], "Se": [[2.639, 3.872, 14.059], [9.925, 1.65, 10.743], [1.682, 9.513, 5.592], [14.451, 6.032, 4.747], [14.737, 14.318, 0.992], [12.908, 0.411, 3.707], [3.3, 14.143, 10.078], [9.674, 5.205, 10.59], [7.053, 10.527, 13.678], [13.938, 11.303, 3.456], [2.366, 7.962, 7.176], [3.43, 11.768, 12.867], [13.867, 4.204, 9.708], [2.413, 6.283, 10.95], [11.047, 4.137, 3.904], [2.635, 1.836, 7.676], [2.878, 12.127, 2.618], [12.386, 8.88, 10.279], [0.95, 2.377, 3.848], [9.256, 12.959, 8.827], [4.096, 0.471, 13.858], [5.312, 5.648, 1.163], [13.896, 4.023, 1.321], [6.509, 0.771, 8.377], [7.837, 3.257, 2.501], [8.903, 5.356, 14.545], [5.251, 9.256, 2.541], [7.543, 8.286, 14.215], [8.577, 6.964, 3.321], [11.739, 9.672, 14.041], [10.226, 13.381, 12.668], [5.289, 6.022, 5.066], [4.562, 2.963, 10.947], [0.502, 12.033, 10.672], [13.443, 2.57, 6.623], [11.171, 13.019, 1.194], [6.836, 13.537, 11.814], [14.578, 12.849, 6.931], [9.353, 14.305, 2.128], [7.578, 1.579, 13.759], [6.717, 12.789, 4.469], [3.724, 8.421, 13.952], [0.603, 10.704, 14.715], [0.225, 7.198, 7.962], [0.654, 7.107, 14.227], [7.313, 9.845, 5.545], [3.524, 12.788, 6.453], [10.702, 12.333, 5.041], [13.848, 2.072, 12.936], [5.865, 11.688, 8.421], [12.018, 6.188, 7.087], [8.99, 10.486, 2.141], [5.099, 8.741, 10.627], [12.249, 7.211, 1.71], [12.205, 5.608, 12.878], [9.745, 3.006, 7.304], [12.709, 14.402, 9.659], [12.248, 10.401, 8.513]], "Te": [[1.827, 1.075, 1.754], [7.524, 6.61, 10.918], [0.845, 0.973, 11.464], [10.483, 9.54, 11.859], [12.063, 0.488, 6.132], [1.853, 10.277, 9.434], [1.579, 6.394, 3.148], [7.175, 9.676, 9.494], [6.368, 7.639, 6.874], [6.384, 5.04, 8.703], [2.659, 4.336, 7.336], [13.24, 11.747, 13.839], [2.942, 3.947, 3.529], [6.399, 0.22, 3.095], [2.503, 13.969, 4.378], [4.818, 1.49, 4.943], [6.505, 3.85, 5.715], [9.528, 7.055, 6.875], [11.211, 2.049, 0.044]]}}, "structure_relaxed_by_dft": {"cubic_cell_side_angstrom": 14.757, "positions_angstrom": {"Ge": [[12.882, 5.372, 3.072], [13.607, 12.203, 9.01], [8.947, 5.023, 8.328], [5.533, 7.894, 0.603], [1.133, 5.34, 9.123], [0.652, 12.113, 1.819], [4.354, 1.289, 9.27], [13.408, 6.022, 0.075], [11.533, 4.024, 6.218], [1.268, 5.327, 12.731], [7.484, 9.044, 3.324], [8.78, 12.4, 3.417], [4.986, 10.011, 12.689], [10.497, 14.135, 10.377], [13.938, 4.257, 12.0], [2.957, 2.096, 12.495], [7.609, 5.475, 1.766], [6.991, 13.447, 9.433], [12.218, 12.934, 3.307], [9.742, 0.947, 12.939], [4.502, 13.716, 12.121], [8.828, 3.042, 0.32], [1.739, 11.433, 7.125]], "Se": [[2.58, 3.843, 14.05], [9.951, 1.655, 10.666], [1.859, 9.535, 5.593], [14.417, 6.077, 4.775], [14.701, 14.254, 0.925], [12.858, 0.433, 3.675], [3.31, 14.077, 10.097], [9.63, 5.13, 10.598], [7.079, 10.539, 13.672], [13.893, 11.27, 3.442], [2.439, 8.002, 7.234], [3.449, 11.78, 12.957], [13.919, 4.137, 9.647], [2.477, 6.189, 10.905], [10.985, 4.199, 3.908], [2.612, 1.797, 7.674], [2.873, 12.17, 2.672], [12.432, 8.786, 10.25], [0.958, 2.435, 3.898], [9.218, 12.955, 8.773], [4.048, 0.482, 13.894], [5.329, 5.606, 1.105], [13.892, 4.07, 1.346], [6.486, 0.747, 8.343], [7.793, 3.211, 2.468], [8.974, 5.378, 14.575], [5.265, 9.253, 2.499], [7.569, 8.279, 14.132], [8.484, 6.881, 3.435], [11.617, 9.606, 14.033], [10.195, 13.35, 12.613], [5.092, 6.014, 5.141], [4.594, 2.924, 10.951], [0.48, 11.989, 10.678], [13.295, 2.49, 6.663], [11.143, 12.977, 1.182], [6.843, 13.486, 11.832], [14.565, 12.813, 6.919], [9.264, 14.239, 2.009], [7.573, 1.63, 13.645], [6.589, 12.731, 4.301], [3.721, 8.43, 13.947], [0.613, 10.625, 14.694], [0.286, 7.247, 7.976], [0.67, 7.113, 14.151], [7.334, 9.812, 5.529], [3.533, 12.876, 6.464], [10.642, 12.322, 4.997], [13.869, 2.064, 12.917], [5.89, 11.647, 8.371], [11.939, 6.095, 7.287], [9.027, 10.405, 2.134], [5.115, 8.731, 10.648], [12.233, 7.251, 1.698], [12.176, 5.616, 12.831], [9.607, 2.997, 7.233], [12.694, 14.339, 9.589], [12.233, 10.296, 8.492]], "Te": [[1.753, 1.074, 1.793], [7.483, 6.556, 10.957], [0.875, 0.963, 11.421], [10.498, 9.523, 11.781], [11.861, 0.465, 6.045], [1.891, 10.259, 9.44], [1.577, 6.487, 3.194], [7.161, 9.644, 9.466], [6.312, 7.589, 6.837], [6.346, 5.071, 8.732], [2.666, 4.287, 7.274], [13.216, 11.632, 13.816], [2.91, 3.992, 3.456], [6.207, 0.129, 2.905], [2.445, 14.035, 4.42], [4.911, 1.575, 4.875], [6.542, 3.898, 5.637], [9.559, 7.11, 6.888], [11.174, 2.01, 0.051]]}}, "run_times": ["melt and quench on a learned NEP in LAMMPS, and an anneal on PET-MAD-S 1.6, 6 runs (100 atoms): 954 to 1,214 s each on 4 vCPUs (AMD EPYC).", "r²SCAN+rVV10 relaxation in VASP, 6 runs (100 atoms): 484 to 1,536 s each on 16 vCPUs (AMD EPYC).", "r²SCAN response to a field in VASP, 3 runs (100 atoms): 3,259 to 3,468 s each on 16 vCPUs (AMD EPYC).", "r²SCAN+rVV10 force constants in VASP, 3 runs (100 atoms): 762 to 890 s each on 16 vCPUs (AMD EPYC).", "r²SCAN+rVV10 elastic constants in VASP, 6 runs (100 atoms): 907 to 2,455 s each on 16 vCPUs (AMD EPYC, Intel Xeon).", "HSE06 levels in VASP, 4 runs (100 atoms): 182 to 514 s each on 16 vCPUs (AMD EPYC).", "r²SCAN optical spectrum in VASP, 4 runs (100 atoms): 595 to 842 s each on 16 vCPUs (AMD EPYC).", "r²SCAN response to a field in VASP, with no result: 13,614 s on 16 vCPUs (AMD EPYC)."]}